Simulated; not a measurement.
{"guest": "O", "face": "RuAl(110)", "about": "O in place of Ru, from the face inwards. That bears on whether it gathers at the face of a growing film of RuAl, or is buried in it. The face was cut from the crystal with a = 2.99 Å, with Al and Ru outermost. In r²SCAN+rVV10 a thinner clean slab has a lower magnetic state, which isn't used.", "method": "Plane-wave PAW DFT in VASP 6.6.1, with its usual datasets at 450 eV. rev-vdW-DF2 made the structures, from the proposals of the learned potential PET-MAD. RPBE, BEEF-vdW and r²SCAN+rVV10 are single points on those, with all lengths scaled to each one's own lattice. The face is an ideal one, in a small cell with no other defect, and energies are electronic unless they say otherwise. The slab is Al36Ru36, 10.6 Å thick with its lowest 24 atoms held, in a cell of 0.76 nm² by 24.1 Å. Its k-mesh is 3×3 for structures and 4×4 shifted for energies, which are extrapolated from a Gaussian smearing of 0.2 eV, and have a dipole correction. The slab's runs have no spin, and each state was tested for a magnet from one start in rev-vdW-DF2. Against rev-vdW-DF2's, lengths are +1.0% in RPBE, +0.6% in BEEF-vdW, -0.4% in r²SCAN+rVV10. The guest is counted from H2O less H2, in the gas, and the atom that it replaces from solid Ru, which needn't be in equilibrium with this compound.", "search": "One Ru atom was replaced in each of 3 of its planes. At each site, PET-MAD relaxed 32 starts up to 1.5 Å off the site, and DFT the lowest one or two that stayed within 2.4 Å of it and left the other atoms on theirs. Any structure in which whole planes of the film had slid was set aside, even if lower, since these values are for the unfaulted film. The guest may be lower between the atoms, on top of the face, or where a neighbour has filled the site, none of which is sought here, and nor is any barrier.", "known_errors": ["Our check against measurements, mostly quoted ones, had only lone atoms in pure metals, with no halogen and only two on a lattice site. It added the interstitials' zero-point energies. For the deepest H's energy against the enthalpy of solution in the bulk, in 14 cases (H), rev-vdW-DF2 was off by a mean 0.11 eV (24% of their mean size), and by 21% in the changes between them, which met our mark. The first figure is 42% in RPBE, 52% in BEEF-vdW and 23% in r²SCAN+rVV10. For the face's state against the deepest, beside the enthalpy of segregation, in 15 cases (C, S, Si and H), rev-vdW-DF2 was off by a mean 0.29 eV (23% of their mean size), and by 56% in the changes between them, which missed our mark. The first figure is 25% in RPBE, 25% in BEEF-vdW and 30% in r²SCAN+rVV10. Those on a lattice site were off by 0.70 eV (50%) and 0.75 eV (79%), against measurements that we had marked beforehand as weak.", "In random samples, the differences between a case's states and tops moved by a mean 0.01 eV (1% of their mean size) and at most 0.10 eV, in 174 cases, with two more k-points each way in rev-vdW-DF2. Lone atoms' formation energies then moved by a mean 0.01 eV (1% of their mean size) and at most 0.14 eV, in 171 cases. The Bader charges' grid wasn't tested.", "Our DFT code, a second code with its own datasets, differed on the energies between states and tops by a mean 0.02 eV (1% of their mean size) and at most 0.14 eV, in 122 cases, and in r²SCAN+rVV10 by a mean 0.02 eV (1% of their mean size) and at most 0.15 eV, in 122 cases. It didn't repeat the formation energies.", "On lattice sites, a larger slab moved those differences in rev-vdW-DF2 by a mean 0.11 eV (13% of their mean size) and at most 0.53 eV, in 18 cases, and the formation energies by a mean 0.09 eV (5% of their mean size) and at most 0.59 eV, in 20 cases.", "Between the atoms, a larger slab moved those differences in rev-vdW-DF2 by a mean 0.08 eV (4% of their mean size) and at most 0.37 eV, in 9 cases, and the formation energies by a mean 0.05 eV (4% of their mean size) and at most 0.20 eV, in 9 cases.", "With three times the starts, on the same potential, 1 of 119 states and 1 of 15 tops were new or over 0.05 eV lower."], "sites": [{"site_under_the_outermost_atoms_Å": 0.0, "the_guest_lies": "beside or over the vacancy, rather than in it", "formation_energy_eV": {"rev-vdW-DF2": -0.29, "RPBE": 0.33, "BEEF-vdW": 0.1, "r²SCAN+rVV10": -0.08, "range": "0.62 eV, 310% of their mean size", "signs": "differ"}, "energy_over_that_at_4.2_Å_eV": {"rev-vdW-DF2": -2.61, "RPBE": -2.52, "BEEF-vdW": -2.55, "r²SCAN+rVV10": -2.72, "range": "0.20 eV, 8% of their mean size", "signs": "agree"}, "in_rev-vdW-DF2": {"move_off_the_site_Å": 1.54, "height_over_the_clean_face's_outermost_atoms_Å": 0.58, "nearest_neighbours_Å": {"Al": [1.87, 1.89], "Ru": [2.1]}, "bader_charge_e": -1.47, "largest_move_of_a_film_atom_Å": 0.46, "it_and_its_neighbours_Å": "O 0.00 0.00 0.58; Al 1.70 0.59 0.05; Al -1.73 -0.55 0.06; Ru 0.62 -1.93 0.03"}}, {"site_under_the_outermost_atoms_Å": 2.1, "the_guest_lies": "beside or over the vacancy, rather than in it", "formation_energy_eV": {"rev-vdW-DF2": 1.45, "RPBE": 2.06, "BEEF-vdW": 1.88, "r²SCAN+rVV10": 1.83, "range": "0.61 eV, 34% of their mean size", "signs": "agree"}, "energy_over_that_at_4.2_Å_eV": {"rev-vdW-DF2": -0.87, "RPBE": -0.79, "BEEF-vdW": -0.78, "r²SCAN+rVV10": -0.81, "range": "0.09 eV, 11% of their mean size", "signs": "agree"}, "in_rev-vdW-DF2": {"move_off_the_site_Å": 1.1, "height_over_the_clean_face's_outermost_atoms_Å": -2.2, "nearest_neighbours_Å": {"Al": [2.0, 2.0, 2.08, 2.09], "Ru": [2.11]}, "bader_charge_e": -1.57, "largest_move_of_a_film_atom_Å": 0.28, "it_and_its_neighbours_Å": "O 0.00 0.00 -2.20; Al 0.08 -0.21 -0.22; Al 0.12 -0.35 -4.17; Al 2.06 0.33 -2.13; Al -1.83 -1.00 -2.14; Ru 0.68 -2.00 -2.13"}}, {"site_under_the_outermost_atoms_Å": 4.2, "the_guest_lies": "beside or over the vacancy, rather than in it", "formation_energy_eV": {"rev-vdW-DF2": 2.32, "RPBE": 2.86, "BEEF-vdW": 2.66, "r²SCAN+rVV10": 2.64, "range": "0.54 eV, 21% of their mean size", "signs": "agree"}, "in_rev-vdW-DF2": {"move_off_the_site_Å": 1.15, "height_over_the_clean_face's_outermost_atoms_Å": -4.75, "nearest_neighbours_Å": {"Al": [1.86, 1.86], "Ru": [2.27]}, "bader_charge_e": -1.42, "largest_move_of_a_film_atom_Å": 0.09, "it_and_its_neighbours_Å": "O 0.00 0.00 -4.75; Al -0.75 0.40 -6.40; Al 1.35 1.13 -4.15; Ru -1.18 1.88 -4.25"}}], "doubts": ["Some of these results are doubtful; see the notes after them."], "notes_on_the_results": {"doubts": ["The state at 0.0 Å isn't the lowest that was found. A structure with the guest over 2.4 Å from the site lies 0.28 eV lower, in rev-vdW-DF2 on the structures' mesh, and such structures weren't sought for themselves."]}, "run_times": ["rev-vdW-DF2 single points on a crystal at several volumes in VASP, 2 runs (2 atoms): 370 to 379 s each on 16 vCPUs (AMD EPYC).", "RPBE single points on a crystal at several volumes in VASP, 2 runs (2 atoms): 29 to 45 s each on 16 vCPUs (AMD EPYC).", "BEEF-vdW single points on a crystal at several volumes in VASP, 2 runs (2 atoms): 378 to 384 s each on 16 vCPUs (AMD EPYC).", "r²SCAN+rVV10 single points on a crystal at several volumes in VASP, 2 runs (2 atoms): 96 to 132 s each on 16 vCPUs (AMD EPYC).", "a search with the learned potential PET-MAD, 4 runs (72 atoms): 50 to 65 s each on 16 vCPUs (AMD EPYC, Intel Xeon).", "rev-vdW-DF2 relaxation of a slab in VASP, with the learned potential PET-MAD choosing the steps, 8 runs (72 atoms): 662 to 1,648 s each on 16 vCPUs (AMD EPYC, Intel Xeon).", "rev-vdW-DF2 single point on a slab in VASP, with Bader's charges by critic2, 5 runs (72 atoms): 653 to 1,233 s each on 16 vCPUs (AMD EPYC, Intel Xeon).", "RPBE, BEEF-vdW and r²SCAN+rVV10 single points on a slab in VASP, 4 runs (72 atoms): 2,503 to 5,256 s each on 16 vCPUs (AMD EPYC, Intel Xeon).", "rev-vdW-DF2 test for spin in VASP, 4 runs (72 atoms): 2,029 to 2,730 s each on 16 vCPUs (AMD EPYC, Intel Xeon).", "rev-vdW-DF2 relaxation of a molecule, and its single points in four functionals, in VASP, 2 runs (2 to 3 atoms): 132 to 209 s each on 16 vCPUs (AMD EPYC)."]}